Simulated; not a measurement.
{"material": "amorphous Si₄₂La₃₄Al₂₄ oxide", "family": "silicate glasses and oxynitrides", "design": {"base": "Si", "second": "La", "second_percent": 34, "third": "Al", "third_percent": 24, "fourth": null, "fourth_percent": 0, "nitrogen": 0}, "nominal_atomic_percent": {"Al": 8.86, "La": 12.55, "O": 63.1, "Si": 15.5}, "method": "The learned potential PET-MAD-S 1.6 cooled 6 melts of about 103 atoms (starting temperature 3800 to 4400 K) at 84 to 96 K/ps, with its pressure corrected to DFT's, to 45% of their starting temperature, and then to 300 K in a few ps. r²SCAN+rVV10 then relaxed each glass's atoms and volume at 0 K. Springs kept the hot anions from pairing. So fast a quench leaves more disorder than a real glass has, and the composition may really crystallise or unmix. VASP then calculated the cells in r²SCAN+rVV10 at one k-point, without spin. A cell counts as relaxed if no force is over 0.15 eV/Å. A learned potential proposes how the ions follow a strain or a field, and directions in which it slides are pinned. That can leave one cell's modulus a fifth too high. The moduli are Voigt's averages, an upper bound. Neighbours are counted within 1.32 times the cation's usual distance to its three nearest anions, and their means are over the cations. The mean bond length averages each kind of bond's median. The formation energy is from the elements' crystals and molecules, whose runs had their own cutoff and k-meshes, with no correction. ε∞ and the Born charges are plain r²SCAN's. The spectrum is VASP's r²SCAN+U, with a U of 3 eV on La's 4f shell, in Dudarev's form. It is of independent electrons on a 2×2×2 mesh, with the empty bands raised by HSE06's shift from r²SCAN+U's levels. Tauc's line is fitted where α is 30,000 to 200,000 per cm, and no gap is given where it ends well below the cells' lowest transitions. The index is at 633 nm, from ε∞ in a finite field, with that spectrum's dispersion.", "check_against_measurements": {"summary": "Against measurements on dense films and bulk glasses of oxides and oxynitrides, this method's mean error, and its root-mean-square error in a change, were: density 1% low and 5% (45 cases); Young's modulus 18% low and 21% (29 cases); index 1% high and 3% (34 cases); dielectric constant κ 3% low and 37% (76 cases); Tauc gap 13% low and 23% (31 cases, and 1 with no value). Over amorphous materials of all sorts, they were 1% high and 2% for 50 bond lengths, and 1% high and 13% for 53 coordination numbers. No formation energy or thermal conductivity was compared. Those cases had no U on La, so the Tauc gap and the index with it haven't been compared with measurements.", "properties": {"density": {"bar": "met", "least_change_taken_as_resolved": "12%"}, "Young's modulus": {"bar": "missed, with an error in a change of 21% (23% among films), against a bar of 11% and 64% for predicting no change", "least_change_taken_as_resolved": "26%"}, "refractive index": {"bar": "missed, with an error in a change of 4.1% among films, against a bar of 3.5% and 19% for predicting no change", "least_change_taken_as_resolved": "7%"}, "dielectric constant κ": {"bar": "missed, with an error in a change of 37% (45% among films), against a bar of 15% and 90% for predicting no change", "least_change_taken_as_resolved": "57%"}, "Tauc gap": {"bar": "missed, with an error in a change of 23%, against a bar of 9% and 39% for predicting no change", "least_change_taken_as_resolved": "26%"}, "mean bond length": {"bar": "missed, with an error in a change of 2.7% among films, against a bar of 2% and 22% for predicting no change", "least_change_taken_as_resolved": "4%"}, "mean coordination number": {"bar": "missed, with an error in a change of 13% (15% among films), against a bar of 10% and 69% for predicting no change", "least_change_taken_as_resolved": "17%"}}}, "known_limit": "In the comparison with measurements, five of nine films with much La or Zr had a calculated κ of 1.6 to 1.8 times the measured one, though two of LaLuO₃ had a third too little. So a rise in κ that comes from adding either may not be real.", "density_g_per_cm3": {"mean": 4.106, "standard_error": 0.026, "cells": 6}, "youngs_modulus_gpa": {"mean": 72.467, "standard_error": 2.077, "cells": 6}, "refractive_index": {"mean": 1.742, "standard_error": 0.007, "cells": 4}, "static_dielectric_constant": {"mean": 11.312, "standard_error": 0.482, "cells": 4}, "tauc_gap_ev": {"mean": 6.135, "standard_error": 0.101, "cells": 4}, "mean_coordination": {"mean": 5.175, "standard_error": 0.025, "cells": 6}, "mean_bond_length_angstrom": {"mean": 2.09, "standard_error": 0.005, "cells": 6}, "formation_energy_ev_per_atom": {"mean": -3.332, "standard_error": 0.007, "cells": 6}, "reuss_lower_bound_on_youngs_modulus_gpa": 55.331, "neighbours": {"Al": {"O": {"number": 4.296, "median_distance_angstrom": 1.777}}, "La": {"O": {"number": 7.231, "median_distance_angstrom": 2.535}}, "O": {"Al": {"number": 0.595, "median_distance_angstrom": 1.777}, "La": {"number": 1.446, "median_distance_angstrom": 2.535}, "Si": {"number": 0.985, "median_distance_angstrom": 1.627}}, "Si": {"O": {"number": 4.0, "median_distance_angstrom": 1.627}}}, "spectrum": {"note": "Near and below the gap it includes the defect states that so fast a quench leaves.", "photon_energy_ev": [5.1, 5.6, 6.1, 6.6, 7.1, 7.6, 8.1, 8.6, 9.1], "epsilon_2": [0.0, 0.0, 0.028, 0.158, 0.493, 1.077, 1.954, 2.604, 2.954]}, "notes_on_the_results": {"remarks": ["HSE06's highest filled and lowest empty levels at Γ, which may be a defect's, lie 5.77, 5.66, 5.60, 5.83 eV apart in the cells. It puts the six levels on each side of the gap 1.15 eV further apart, on average, than r²SCAN+U does.", "Tauc's line is fitted to the cells' mean r²SCAN+U spectrum of independent electrons, raised by that much, where α is 30,000 to 200,000 cm⁻¹. α first reaches 10,000 cm⁻¹ at 6.30 eV and 100,000 cm⁻¹ at 7.20 eV.", "The cells' own indices are 1.724, 1.756, 1.751, 1.737, and those cells' mean density is 4.091 g/cm³."]}, "run_times": ["melt and quench on the learned potential PET-MAD-S 1.6 (with VASP's single points, to correct its pressure), 6 runs (103 atoms): 8,447 to 18,039 s each on 4 vCPUs (AMD EPYC).", "r²SCAN+rVV10 relaxation in VASP, 6 runs (103 atoms): 518 to 877 s each on 16 vCPUs (AMD EPYC).", "r²SCAN response to a field in VASP, 4 runs (103 atoms): 1,556 to 2,896 s each on 16 vCPUs (AMD EPYC).", "r²SCAN+rVV10 force constants in VASP, 4 runs (103 atoms): 621 to 1,210 s each on 16 vCPUs (AMD EPYC).", "r²SCAN+rVV10 elastic constants in VASP, 6 runs (103 atoms): 1,532 to 3,199 s each on 16 vCPUs (AMD EPYC).", "HSE06 levels in VASP, 4 runs (103 atoms): 279 to 335 s each on 16 vCPUs (AMD EPYC).", "r²SCAN+U levels in VASP, 4 runs (103 atoms): 184 to 318 s each on 4 vCPUs (AMD EPYC).", "r²SCAN+U optical spectrum in VASP, 4 runs (103 atoms): 502 to 1,088 s each on 16 vCPUs (AMD EPYC)."]}